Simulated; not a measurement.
{"formula": "Mg3(BO3)2", "space_group": "Pnnm", "property": "point defect", "of": {"defect": "B vacancy"}, "method": {"name": "HSE06 supercell at one k-point, with the atoms held where r²SCAN left them after a search in PBEsol, and corrected for its size", "program": "VASP 6.6.1, with our DFT code for the band gap and the permittivities, and pydefect 0.10.1 for the correction"}, "notes": ["Charges from +3 to −3 were calculated, in a supercell of 88 atoms whose images lie 10.0 Å apart. There, at one mean-value k-point, away from Γ, VASP relaxed 44 defect structures with PBEsol, and then, with r²SCAN, the best at each charge that the defect held. A relaxation stops, often at its first step in the second functional, once it is predicted to gain under 4 meV more in the first or 8 meV in the second, and that gain is counted. One that runs out of steps may have up to 50 meV left. The size correction (after Kumagai and Oba) uses a static permittivity of 7.0 to 7.4 by axis.", "VASP then ran HSE06 on six of the defect's structures and on the perfect cell, with the atoms held. Those are the states that were stable in r²SCAN or might become so, and the hybrid hasn't tested any other charge. The valence-band top is the perfect cell's highest level, moved by r²SCAN's step from its k-point to the true top, and the gap of 7.3 eV is HSE06's by our DFT code.", "Each charge's spin was chosen at a k-point that splits degenerate levels, and in PBEsol unless another came close there, so a higher one may be the true one. Only the nearest neighbours are listed, so longer bonds may be left out.", "The remaining notes are on the crystal's structure and ground state.", "The gap in r²SCAN is typically 20 to 30% too narrow, by our tests."], "caution": "Some of these results are doubtful; see the notes after them.", "values": {"host_band_gap_eV": 7.27, "stable_charges": [2, 1, -1, -2, -3], "transition_levels": [{"charges": "+2/+1", "above_valence_band_eV": 0.12, "below_conduction_band_eV": 7.15}, {"charges": "+1/-1", "above_valence_band_eV": 2.67, "below_conduction_band_eV": 4.59}, {"charges": "-1/-2", "above_valence_band_eV": 3.58, "below_conduction_band_eV": 3.68}, {"charges": "-2/-3", "above_valence_band_eV": 4.54, "below_conduction_band_eV": 2.73}]}, "structure": {"cell": {"a": 4.499, "b": 5.39, "c": 8.411}, "sites": [["Mg", "2a", 0, 0, 0], ["Mg", "4f", 0, 0.5, 0.1867], ["B", "4g", 0.4539, 0.2555, 0], ["O", "4g", 0.2508, 0.6793, 0], ["O", "8h", 0.2019, 0.7044, 0.3609]], "relaxed_in": "r²SCAN", "starting_structure": "a measured one from the Crystallography Open Database"}, "ground_state": {"method": "r²SCAN", "program": "our DFT code", "energy_above_hull_meV_per_atom": 0, "magnetic_order": "none"}, "notes_on_the_results": {"notes": ["As the Fermi level rises through the gap, the defect's charge goes from +2 to +1, then −1, then −2, then −3. (+2/+1) lies 0.12 eV above the valence-band top and 7.15 eV below the conduction-band bottom. (+1/−1) lies 2.67 eV above the valence-band top and 4.59 eV below the conduction-band bottom. It takes more than one electron at once (negative U), and there the charge 0 lies 0.15 eV higher. (−1/−2) lies 3.58 eV above the valence-band top and 3.68 eV below the conduction-band bottom. (−2/−3) lies 4.54 eV above the valence-band top and 2.73 eV below the conduction-band bottom.", "Counting from the valence-band top, the study from r²SCAN's energies, in the same gap, has (+2/+1) at 0.30 eV; (+1/−1) at 2.51 eV; (−1/−2) at 3.49 eV; (−2/−3) at 4.77 eV.", "At a charge of −3, its 3 nearest O (at first 1.39 Å away) move by 0.2 to 0.4 Å outwards. At a charge of −2, with one unpaired electron and 93% of the atoms' spin on two O, its 3 nearest O (at first 1.39 Å away) move about 0.3 Å outwards. At a charge of −1, with two unpaired electrons and 85% of the atoms' spin on two O, its 3 nearest O (at first 1.39 Å away) move by 0.1 to 0.3 Å outwards. At a charge of +1, one O atom nearby moves 1.3 Å, into the empty site, and then has 2 O at 1.47 Å. At a charge of +2, with one unpaired electron and 94% of the atoms' spin on three O, one O atom nearby moves 1.4 Å, into the empty site, and then has 2 O at 1.38 Å.", "At a charge of +2, HSE06 leaves a force of 1.5 eV/Å, net of any in the perfect cell, on an atom, so that state might gain up to some tenths of an eV by relaxing.", "At a charge of −1 or above, the vacancy's holes can bond the anions around it in many ways. So further starting structures brought those anions together, or moved one towards the empty site. The most promising new structures, if any, were also relaxed in r²SCAN, and count where it finds them clearly lower. A still lower one isn't ruled out. That near the valence-band top, and at so high a charge, (+2/+1) may not lie in the gap at all, given the error of the correction for the cell's size.", "In the study in r²SCAN, the last hole at a charge of +2 is bound hardly more deeply, if at all, than one that traps itself in the perfect crystal, which gains 0.85 eV with its self-interaction avoided. So it may belong or pass to the host, and that charge may not be stable. HSE06 often makes so wide a gap too narrow, by a few tenths of an eV or, in the widest, by over 2 eV, so levels may lie further from one edge or both than is given, and one just inside the true gap may be missed."], "on_the_method": {"known_error": "This sort of defect wasn't checked systematically, but donors' levels deeper than 0.1 eV were 0.3 eV from measured ones on average, and anion vacancies' 0.5 eV."}}, "run_times": {"this_property": ["Our DFT code, r²SCAN single point (22 atoms, 48 k-points): 7 s on 4 vCPUs (AMD EPYC).", "Our DFT code, HSE06 single point with band energies (22 atoms, 32 k-points, bands at 1 k-point): 38 s on 16 vCPUs (AMD EPYC).", "Our DFT code, r²SCAN single point with band energies (22 atoms, 108 k-points, bands at 4 k-points): 11 s on 4 vCPUs (AMD EPYC).", "Our DFT code, r²SCAN DFPT Γ-point phonons, permittivity and Born charges with their ground state (22 atoms, 48 k-points, further k-points of its own for the field's response): 25 s on 16 vCPUs (AMD EPYC).", "pydefect, finite-size charge corrections, 50 runs: 2 to 3 s each on 4 vCPUs (AMD EPYC), summing to 1.8 min.", "Its runs, timed or not, include those on the perfect crystal, and the semilocal search for the defect's structures."]}}